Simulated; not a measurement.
{"material": "amorphous Al₆₂Y₂₁Hf₁₇ oxide", "family": "amorphous high-κ oxides", "design": {"base": "Al", "second": "Hf", "second_percent": 17, "third": "Y", "third_percent": 21, "fourth": null, "fourth_percent": 0, "nitrogen": 0}, "nominal_atomic_percent": {"Al": 23.98, "Hf": 6.58, "O": 61.32, "Y": 8.12}, "method": "One cell of this glass, which learned potentials quenched from the melt and DFT then relaxed. One cell's values scatter about the glass's. Springs kept the hot anions from pairing. So fast a quench leaves more disorder than a real glass has, and the composition may really crystallise or unmix. VASP then calculated the cells in r²SCAN+rVV10 at one k-point, without spin. A cell counts as relaxed if no force is over 0.15 eV/Å. A learned potential proposes how the ions follow a strain or a field, and directions in which it slides are pinned. That can leave one cell's modulus a fifth too high. The moduli are Voigt's averages, an upper bound. Neighbours are counted within 1.32 times the cation's usual distance to its three nearest anions, and their means are over the cations. The mean bond length averages each kind of bond's median. The formation energy is from the elements' crystals and molecules, whose runs had their own cutoff and k-meshes, with no correction. The electrons' responses are plain r²SCAN's. The spectrum is of independent electrons on a finer mesh, with the empty bands raised by HSE06's shift. Tauc's line is fitted where α is 30,000 to 200,000 per cm, and no gap is given where it ends well below the cells' lowest transitions. The index is at 633 nm, from ε∞ in a finite field, with that spectrum's dispersion.", "check_against_measurements": {"summary": "Against measurements on dense films and bulk glasses of oxides and oxynitrides, this method's mean error, and its root-mean-square error in a change, were: density 1% low and 5% (45 cases); Young's modulus 18% low and 21% (29 cases); index 1% high and 3% (34 cases); dielectric constant κ 3% low and 37% (76 cases); Tauc gap 13% low and 23% (31 cases, and 1 with no value). Over amorphous materials of all sorts, they were 1% high and 2% for 50 bond lengths, and 1% high and 13% for 53 coordination numbers. No formation energy or thermal conductivity was compared.", "properties": {"density": {"bar": "met", "least_change_taken_as_resolved": "12%"}, "Young's modulus": {"bar": "missed, with an error in a change of 21% (23% among films), against a bar of 11% and 64% for predicting no change", "least_change_taken_as_resolved": "26%"}, "refractive index": {"bar": "missed, with an error in a change of 4.1% among films, against a bar of 3.5% and 19% for predicting no change", "least_change_taken_as_resolved": "7%"}, "dielectric constant κ": {"bar": "missed, with an error in a change of 37% (45% among films), against a bar of 15% and 90% for predicting no change", "least_change_taken_as_resolved": "57%"}, "Tauc gap": {"bar": "missed, with an error in a change of 23%, against a bar of 9% and 39% for predicting no change", "least_change_taken_as_resolved": "26%"}, "mean bond length": {"bar": "missed, with an error in a change of 2.7% among films, against a bar of 2% and 22% for predicting no change", "least_change_taken_as_resolved": "4%"}, "mean coordination number": {"bar": "missed, with an error in a change of 13% (15% among films), against a bar of 10% and 69% for predicting no change", "least_change_taken_as_resolved": "17%"}}}, "atoms_in_the_cell": {"Al": 24, "Hf": 7, "O": 62, "Y": 8}, "density_g_per_cm3": 4.819, "youngs_modulus_gpa": 138.633, "mean_coordination": 5.179, "mean_bond_length_angstrom": 2.006, "formation_energy_ev_per_atom": -3.458, "static_dielectric_constant": 11.009, "refractive_index": 1.807, "tauc_gap_ev": 5.714, "bulk_modulus_gpa": 115.681, "shear_modulus_gpa": 53.309, "electronic_dielectric_constant": 3.197, "hse06_gap_between_levels_at_gamma_ev": 5.224, "failures": [], "structure_from_the_learned_potential": {"cubic_cell_side_angstrom": 10.751, "positions_angstrom": {"Al": [[10.014, 10.261, 1.961], [8.047, 3.118, 4.534], [4.893, 3.389, 9.356], [2.448, 6.815, 2.483], [10.147, 7.08, 1.531], [0.225, 1.23, 10.473], [4.893, 10.433, 6.467], [8.379, 2.745, 9.308], [5.962, 0.655, 9.517], [10.181, 1.966, 7.393], [5.203, 1.844, 4.356], [1.216, 6.749, 6.003], [6.72, 2.168, 7.114], [1.969, 2.932, 9.013], [1.533, 5.287, 0.596], [8.21, 10.746, 4.145], [0.499, 4.898, 8.295], [3.235, 4.94, 7.059], [5.444, 10.003, 3.542], [4.761, 5.822, 0.715], [5.888, 4.615, 3.31], [7.207, 8.531, 5.635], [0.027, 1.766, 3.939], [2.263, 9.314, 6.633]], "Hf": [[1.726, 4.203, 3.712], [4.062, 8.916, 0.814], [0.667, 8.457, 9.872], [9.828, 9.129, 7.158], [2.211, 1.941, 6.082], [8.63, 6.261, 9.538], [9.42, 6.218, 4.862]], "O": [[7.462, 3.763, 2.984], [8.583, 4.497, 5.424], [0.578, 5.473, 4.936], [0.786, 3.282, 7.644], [9.475, 8.188, 8.916], [4.291, 9.601, 4.859], [10.056, 2.158, 9.338], [5.166, 9.87, 9.893], [8.5, 9.715, 5.564], [3.062, 5.852, 3.772], [3.679, 9.699, 7.583], [10.544, 3.389, 3.077], [0.252, 6.548, 10.634], [0.713, 10.407, 10.002], [1.725, 5.867, 7.443], [2.358, 1.453, 8.0], [4.404, 0.764, 3.095], [1.858, 1.966, 10.518], [6.012, 0.672, 7.68], [0.131, 2.024, 5.691], [10.51, 7.699, 5.806], [5.707, 5.958, 2.188], [1.95, 2.102, 3.861], [8.561, 6.979, 0.646], [1.027, 8.797, 7.797], [4.587, 1.738, 9.964], [9.115, 6.908, 3.065], [5.889, 5.498, 4.811], [8.0, 7.061, 6.07], [10.049, 0.219, 7.486], [4.512, 6.173, 7.028], [8.458, 9.845, 2.658], [3.061, 8.422, 2.615], [4.808, 3.231, 3.251], [6.556, 2.715, 5.442], [1.296, 4.438, 9.82], [3.457, 3.844, 8.43], [0.279, 0.104, 3.268], [3.043, 6.307, 0.882], [9.656, 5.44, 8.057], [6.507, 0.414, 4.351], [8.5, 4.203, 10.366], [6.379, 8.371, 4.108], [6.91, 6.495, 8.64], [1.856, 10.667, 5.638], [2.781, 3.914, 5.662], [2.484, 7.857, 5.664], [9.91, 1.101, 1.107], [4.822, 4.197, 0.135], [8.427, 2.502, 7.492], [7.327, 1.581, 10.073], [3.131, 10.689, 1.053], [5.965, 8.899, 6.78], [8.89, 1.633, 4.007], [2.71, 8.517, 9.99], [10.661, 8.782, 1.201], [2.194, 3.972, 1.729], [4.253, 1.343, 5.803], [6.172, 3.507, 8.16], [5.284, 7.343, 0.001], [0.833, 6.14, 2.221], [5.664, 9.394, 1.905]], "Y": [[2.928, 0.065, 9.514], [7.155, 7.786, 2.083], [5.087, 7.906, 8.576], [4.462, 7.22, 4.884], [2.476, 10.453, 3.53], [3.651, 2.257, 1.423], [6.808, 5.25, 6.74], [8.946, 3.073, 1.559]]}}, "structure_relaxed_by_dft": {"cubic_cell_side_angstrom": 10.745, "positions_angstrom": {"Al": [[10.01, 10.248, 1.962], [8.047, 3.118, 4.527], [4.888, 3.387, 9.354], [2.443, 6.805, 2.485], [10.138, 7.073, 1.534], [0.221, 1.223, 10.469], [4.894, 10.425, 6.465], [8.381, 2.74, 9.303], [5.962, 0.648, 9.515], [10.177, 1.968, 7.383], [5.199, 1.846, 4.355], [1.218, 6.746, 5.992], [6.713, 2.166, 7.105], [1.957, 2.931, 9.013], [1.538, 5.281, 0.592], [8.209, 10.741, 4.142], [0.491, 4.899, 8.284], [3.237, 4.933, 7.064], [5.437, 9.999, 3.542], [4.766, 5.821, 0.719], [5.884, 4.618, 3.313], [7.208, 8.525, 5.631], [0.026, 1.767, 3.932], [2.263, 9.306, 6.629]], "Hf": [[1.731, 4.2, 3.71], [4.045, 8.901, 0.81], [0.665, 8.449, 9.865], [9.818, 9.12, 7.156], [2.208, 1.937, 6.081], [8.624, 6.27, 9.528], [9.42, 6.216, 4.862]], "O": [[7.456, 3.765, 2.979], [8.592, 4.494, 5.412], [0.583, 5.474, 4.926], [0.78, 3.283, 7.637], [9.467, 8.188, 8.922], [4.291, 9.593, 4.862], [10.057, 2.16, 9.335], [5.156, 9.865, 9.893], [8.501, 9.709, 5.557], [3.067, 5.838, 3.766], [3.677, 9.694, 7.579], [10.535, 3.388, 3.065], [0.244, 6.541, 10.628], [0.713, 10.397, 9.998], [1.724, 5.86, 7.431], [2.351, 1.456, 7.999], [4.398, 0.763, 3.1], [1.85, 1.965, 10.516], [6.013, 0.666, 7.678], [0.132, 2.028, 5.684], [10.513, 7.705, 5.792], [5.7, 5.966, 2.197], [1.943, 2.096, 3.852], [8.557, 6.982, 0.643], [1.024, 8.796, 7.792], [4.589, 1.735, 9.956], [9.111, 6.9, 3.064], [5.899, 5.499, 4.813], [8.01, 7.065, 6.075], [10.041, 0.22, 7.487], [4.513, 6.164, 7.025], [8.45, 9.836, 2.653], [3.055, 8.41, 2.614], [4.804, 3.234, 3.255], [6.554, 2.712, 5.431], [1.284, 4.438, 9.813], [3.447, 3.845, 8.44], [0.27, 0.097, 3.28], [3.046, 6.304, 0.885], [9.646, 5.455, 8.033], [6.505, 0.415, 4.351], [8.498, 4.205, 10.349], [6.383, 8.369, 4.104], [6.903, 6.499, 8.629], [1.855, 10.662, 5.64], [2.788, 3.908, 5.666], [2.484, 7.855, 5.653], [9.902, 1.091, 1.11], [4.835, 4.197, 0.137], [8.418, 2.508, 7.489], [7.33, 1.573, 10.069], [3.122, 10.679, 1.053], [5.966, 8.893, 6.773], [8.884, 1.633, 4.005], [2.708, 8.5, 9.973], [10.66, 8.771, 1.204], [2.201, 3.974, 1.727], [4.254, 1.34, 5.805], [6.156, 3.503, 8.147], [5.285, 7.339, 10.745], [0.831, 6.13, 2.215], [5.638, 9.382, 1.911]], "Y": [[2.927, 0.062, 9.511], [7.148, 7.796, 2.07], [5.072, 7.903, 8.573], [4.466, 7.214, 4.877], [2.47, 10.438, 3.53], [3.64, 2.242, 1.429], [6.816, 5.25, 6.745], [8.936, 3.076, 1.549]]}}, "run_times": ["melt and quench on the learned potential PET-MAD-S 1.6 (with VASP's single points, to correct its pressure), 6 runs (98 to 101 atoms): 6,777 to 7,028 s each on 4 vCPUs (AMD EPYC).", "r²SCAN+rVV10 relaxation in VASP, 6 runs (98 to 101 atoms): 225 to 1,073 s each on 16 vCPUs (AMD EPYC, Intel Xeon).", "r²SCAN response to a field in VASP, 4 runs (98 to 101 atoms): 747 to 1,093 s each on 16 vCPUs (AMD EPYC, Intel Xeon).", "r²SCAN+rVV10 force constants in VASP, 4 runs (98 to 101 atoms): 444 to 635 s each on 16 vCPUs (AMD EPYC, Intel Xeon).", "r²SCAN+rVV10 elastic constants in VASP, 6 runs (98 to 101 atoms): 593 to 888 s each on 16 vCPUs (AMD EPYC, Intel Xeon).", "HSE06 levels in VASP, 4 runs (98 to 101 atoms): 177 to 400 s each on 16 vCPUs (AMD EPYC).", "r²SCAN optical spectrum in VASP, 4 runs (98 to 101 atoms): 444 to 1,211 s each on 16 vCPUs (AMD EPYC, Intel Xeon)."]}